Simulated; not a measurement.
{"formula": "Ba5SrZn6", "space_group": "Cmmm", "property": "optical response and colour of a metal", "method": {"name": "r²SCAN", "program": "dft", "known_error": "In our tests on 21 metals, its reflectance near 633 nm missed the measured one by 4 percentage points in the median, but by 19 to 28 in copper, TiN and AuAl₂, and in an earlier test by 38 in VN."}, "notes": ["The spectrum is that of independent particles, without local fields or spin–orbit coupling. The free electrons' damping isn't calculated, but taken as 0.1 eV. The transitions between bands are smeared by 0.1 eV, and their lifetimes, which would smooth peaks and dips, are left out.", "A reflectance is a flat surface's at normal incidence, and the colour is that of its mirror reflection in daylight. They and ε are means over polarisations. The film is free-standing and has that mean ε, and the sunlight is AM1.5G. The sphere is far smaller than the wavelength, and a value for a range is a mean over photon energy. The dip is the lowest clear local minimum from 390 to 750 nm, and its place is only rough.", "The lowest plasmon is taken as the first energy at which ε₁ rises through zero with an ε₂ under 2, or under 5 if that zero is sharp. The strongest peak of energy loss can lie far higher."], "structure": {"cell": {"a": 5.741, "b": 17.219, "c": 8.046}, "sites": [["Ba", "2a", 0, 0, 0], ["Ba", "4i", 0, 0.3328, 0], ["Ba", "4j", 0, 0.3332, 0.5], ["Sr", "2d", 0, 0, 0.5], ["Zn", "4l", 0, 0.5, 0.2607], ["Zn", "8n", 0, 0.1635, 0.2555]], "relaxed_in": "r²SCAN", "starting_structure": "a calculated one from the Alexandria database"}, "values": {"unscreened_plasma_energy_of_free_electrons_eV": 4.07, "least_unscreened_plasma_energy_over_polarisations_eV": 3.82, "polarisation_of_plasmon_and_onset": "none, as they are those of the mean ε", "lowest_plasmon_eV": 3.57, "interband_onset_eV": null, "width_of_clear_window_above_plasmon_eV": 0.0, "reflectance_percent": {"450 nm": 67, "550 nm": 60, "633 nm": 54, "650 nm": 53}, "permittivity_at_633_nm": {"ε1": -4.3, "ε2": 13}, "dip_in_reflectance": {"wavelength_nm": 660, "reflectance_percent": 53}, "interband_ε2": {"0.5 eV": 43, "0.75 eV": 32, "1 eV": 27, "1.25 eV": 17, "1.5 eV": 11, "2 eV": 13, "3 eV": 3.1, "5 eV": 3.0}, "plasmonic_quality_−ε1/ε2_at_633_nm": 0.34, "colour_CIELAB": {"L*": 82, "a*": -2, "b*": -6, "C*": 6}, "sunlight_absorbed_by_an_opaque_piece_percent": 34, "daylight_through_a_10_nm_film_percent": 34, "width_of_hyperbolic_range_eV": 0.0, "absorption_of_a_small_sphere_in_water_um2_per_um3": {"400 to 700 nm": 38, "700 to 1350 nm": 7.8}, "mean_interband_ε2_from_800_to_2500_nm": 25}, "ground_state": {"method": "r²SCAN", "program": "dft", "energy_above_hull_meV_per_atom": 37, "magnetic_order": "none"}, "notes_on_the_results": {"notes": ["The free electrons' plasma energy is 4.07 eV (4.2 along a, 4.1 along b and 3.8 along c). With the transitions between bands, the lowest plasmon lies at 3.57 eV, where the mean ε₁ rises through zero and ε₂, with the free electrons' part, is 2.7. With such a loss a zero counts only if its width is under a fifth of its energy, and this one's width is 0.69 eV. By axis, the lowest plasmons are: 3.57 eV along a, 3.57 eV along b and none under 8 eV (a zero at 3.57 eV is too damped) along c.", "Up to 8 eV, the mean ε₂ of the transitions between bands has local peaks of 13 at 2.0 eV and 7.1 at 4.2 eV. It is already over 1 at 0.3 eV, the lowest energy that is looked at, so no onset is given. It is over 1 at the plasmon, so no clear window, in which it would stay under 1, opens there.", "Between 0.5 and 5 eV, a small sphere of it in water absorbs with its most prominent peak at 3.07 eV, where its cross-section for each volume is 107 μm² per μm³ and ε is −3.1 + 3.0i for the polarisation that absorbs most. By 5 eV that cross-section has risen further, to 161. The sphere's plasmon needs ε₁ near −3.5 and a small ε₂."]}, "run_times": {"this_property": ["r²SCAN single point with independent-particle optics (12 atoms, 144 k-points, 203 bands, k·p interpolation between the k-points): 3.1 min on 4 vCPUs (AMD EPYC)."]}}